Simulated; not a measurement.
{"fragment": "AlH3(N(CH3)3)", "formula": "AlC3H12N", "covered_by": "CO*, 6 in the cell, or 6.6 a nm²", "face": "CoAl(110)", "about": "Part of a network of reactions for the thermal atomic layer deposition of CoAl on itself. The slab was cut from the crystal at rev-vdW-DF2's lattice (a = 2.839 Å), and is 6.2 Å thick, with its lowest 50% of atoms held and Al and Co outermost. It's the face that NiAl and RhAl have lowest in rev-vdW-DF2, and its surface energy is 5% above that of CoAl's own lowest, (210), at the middle of the film's range of chemical potentials. In rev-vdW-DF2's tests of this slab with Cl, CO and an adatom, a finer k-mesh than the energies' moved an energy of adsorption by up to 0.02 eV (0.8%), a wider cell (where the site was the same) by 0.006 eV (0.3%), and more held layers by 0.04 eV (1.9%), where the percentages are of those energies' mean size. The clean slab has no moment in rev-vdW-DF2, but r²SCAN+rVV10 has a magnetic state that is 41 meV an atom lower, which isn't used.", "method": "Plane-wave PAW DFT in our DFT code. rev-vdW-DF2 made the structures and vibrations, from starts that learned potentials proposed, and r²SCAN+rVV10, optB88-vdW and RPBE are single points on those structures. optB88-vdW is close kin to rev-vdW-DF2, so their agreement shows little. RPBE has no dispersion, so it binds large fragments too weakly, to the slab and to each other. A star marks what is adsorbed. Energies are electronic, with no zero-point energy unless they say so. PET-MAD ran with D3 dispersion. The slab is Al32Co32, with its lowest 32 atoms held, in a cell of 0.91 nm² by 25 Å, with a dipole correction. Its k-mesh is 2×2 shifted for structures and 3×3 shifted for energies, which are extrapolated from a Gaussian smearing of 0.2 eV. Each energy had a search for lower electronic states. rev-vdW-DF2's also tested for a magnet, and the other methods have spin only where it found one. In a bond or a structure the slab's atoms are marked (s) and the layer's (l), and z is from the slab's highest atom under the layer alone. Atoms count as bonded within 1.22 times the sum of their covalent radii plus 0.1 Å, and hollows of different stacking aren't told apart. Wavenumbers are with the slab held still, so by the reduced mass the stretch of a bond to one of its atoms is too low, by up to about half where that atom is much the lighter. The layer is held still too, so the stretch of a heavy atom's bond to one of its light atoms can be several times too low. The layer's copies are spectators, and whatever the equation names is added to them. Every structure has that same count, which stay whole on the slab but are arranged anew, and its energy is taken against the layer alone, as its own search arranged it, which needn't be the lowest way. What is added can squeeze the spectators into the rest of a small cell, which can cost more than on a wide face at this coverage. Only a metal atom that is added, bare or in a complex, may bond to spectators, and not if one of its ligands is their like. Any other bond to one counts as another species, and so as another step. Whether such a layer would form, or last at a process's temperature, isn't tested here.", "the_layer_alone_in_rev-vdW-DF2": {"copies_by_their_bonds": {"C to 1 Co": 6}}, "known_errors": ["Against 9 binding energies of H, O and small molecules on Ru, Rh and Ir, derived from measurements, the mean absolute error was 0.33 eV (29% of the mean size) in rev-vdW-DF2, 0.49 (43%) in r²SCAN+rVV10, 0.33 (29%) in optB88-vdW and 0.29 (25%) in RPBE. In rev-vdW-DF2, all of them were too strong. RPBE's error is mostly that of NH₃ and two alkanes, which it binds too weakly or not at all. In rev-vdW-DF2, 7 differences between them of over 0.2 eV (0.61 on average) were 25% off, and 100% had the right sign. So rev-vdW-DF2 missed our pass mark (0.2 eV and 25%, with differences under 50% off and 85% right in sign). Trends between faces are barely tested. No measured case had a halogen, a precursor or a large ligand, or was on Mo or a compound.", "In all 26 whole reactions that were checked against tabulated enthalpies (of metal halides, carbonyls and RuO₄), all four methods put the way from the gaseous precursor to the film too far uphill, by a mean 1.6 to 1.9 eV a molecule (47% to 57% of the mean size). Their spread doesn't show this error, and how it's shared among the steps is unknown.", "That check is of clean faces. Among spectators only two values were checked, water's binding among O on Ru and CO's barrier to burning among O on Rh (with 0.44 of a layer, against the measured 0.5), and the mean absolute error was 0.18 eV (20% of the mean size) in rev-vdW-DF2, 0.33 (37%) in r²SCAN+rVV10, 0.18 (21%) in optB88-vdW and 0.27 (30%) in RPBE. These are too few for a pass.", "A lower arrangement may exist. A fragment that is no step's reactant has seldom had such a start.", "Of 161 random states and tops on covered faces, a search twice as long from another seed found one lower by over 0.1 eV for 29 (18%), by 1.12 eV at most, and only a higher one for 25. It found one for 1 of the 2 that had none.", "In 14 random cases with no spin in the narrower cells, VASP's r²SCAN+rVV10 gave the saddles' heights over their two ends within 0.008 eV of this program's on average (1.0% of their mean size), and 0.04 eV at worst."], "search": "The learned potential PET-MAD relaxed 56 starts, and then 32 changes to the lowest. The starts brought the free molecule down onto the layer or into a hole in it, or took its poses from the clean face, so a lower form may lie behind a barrier. Some were set aside, as it broke up (1 start). Another learned potential relaxed the lowest again. DFT relaxed 2 of the proposed structures.", "reaction": "AlH3(N(CH3)3)(g) → AlH3(N(CH3)3)*", "its_energy_eV": {"covered": {"rev-vdW-DF2": -2.97, "r²SCAN+rVV10": -3.55, "optB88-vdW": -2.91, "RPBE": -1.42, "range": "2.13 eV, 79% of their mean size (0.64 eV without RPBE)", "signs": "agree"}, "clean": {"rev-vdW-DF2": -3.44, "r²SCAN+rVV10": -3.92, "optB88-vdW": -3.29, "RPBE": -2.48}}, "rise_from_the_clean_face_eV": {"rev-vdW-DF2": 0.47, "r²SCAN+rVV10": 0.37, "optB88-vdW": 0.39, "RPBE": 1.06, "range": "0.69 eV, 121% of their mean size (0.10 eV without RPBE)", "signs": "agree"}, "entrance": "PET-MAD pressed the molecule through the layer onto the slab and lifted it off in several ways, and DFT relaxed only the highest point of the lowest one or two, with the height of its centre held and springs that keep its bonds from stretching far, which can raise it. A point whose layer then moved by over 0.8 Å is passed over, so the easiest way in may be lower. It lay 4.3 Å from the slab, and at -0.35 eV against the free molecule in rev-vdW-DF2. So no clear barrier over the gas was seen, but the potential may hide one further in. The layer moved by up to 0.3 Å in that relaxation, so a point further in may lie higher.", "in_rev-vdW-DF2": {"bonded": "Al to 2 Al and 2 Co; H to 1 Co (×2); H to 1 Al", "bonded_on_the_clean_face": "Al to 2 Al and 2 Co; H to 1 Co (×2)", "bonds_to_the_slab_Å": {"Al1–Co(s)": [2.37, 2.38], "Al1–Al(s)": [2.54, 3.05], "H15–Co(s)": [1.56], "H16–Co(s)": [1.58], "H17–Al(s)": [1.95]}, "own_bonds_Å": {"Al1–N6": 2.0, "C2–N6": 1.49, "N6–C7": 1.49, "N6–C11": 1.49, "Al1–H15": 1.78, "Al1–H16": 1.78, "Al1–H17": 1.66}, "bader_charge_e": 0.4, "bader_charges_e": {"Al1": 2.19, "C2": 0.28, "N6": -1.16, "C7": 0.26, "C11": 0.27}, "work_function_eV": {"the_layer_alone": 5.87, "with_it": 3.73}, "wavenumbers_cm-1": "47 72 83 143 157 171 238 261 265 290 300 313 334 388 410 414 550 656 798 877 966 972 1034 1083 1085 1147 1171 1218 1224 1226 1394 1397 1429 1430 1433 1438 1459 1460 1465 1592 1634 1658 2939 2943 2947 3020 3025 3026 3056 3057 3062", "to_the_nearest_spectators_Å": ["H14–O(l) 2.41", "H15–C(l) 2.53", "H16–C(l) 2.59"], "structure_Å": "Al1 0.00 0.00 1.83; C2 -0.48 -1.15 4.40; H3 -1.53 -0.86 4.21; H4 -0.30 -2.14 3.98; H5 -0.31 -1.17 5.49; N6 0.43 -0.15 3.78; C7 0.22 1.19 4.40; H8 0.45 1.12 5.48; H9 -0.82 1.50 4.26; H10 0.89 1.92 3.93; C11 1.85 -0.58 3.98; H12 2.06 -0.66 5.06; H13 2.52 0.16 3.53; H14 2.01 -1.56 3.52; H15 1.42 1.02 1.49; H16 -0.42 -1.70 1.51; H17 -1.38 0.91 1.98; Al(s) 1.93 -1.37 -0.09; Al(s) -1.47 1.02 0.04; Co(s) -0.52 -1.37 -0.03; Co(s) 1.10 0.95 -0.04; O(l) 2.81 -3.75 2.87; C(l) 2.68 3.20 1.71; C(l) -2.17 -3.60 1.71"}, "doubts": ["Some of these results are doubtful; see the notes after them."], "notes_on_the_results": {"doubts": ["On PET-MAD 21 of 112 starts of AlH3(N(CH3)3)* on the clean face broke up, so it may split as it lands. Its state is only the lowest that stayed whole."]}, "run_times": ["a search for a fragment's layers with the learned potential PET-MAD (92 atoms): 2,304 s on 16 vCPUs (AMD EPYC).", "anneals by molecular dynamics, and relaxations with a learned potential, and not DFT (76 atoms): 90 s on one shared H100.", "relaxations with a learned potential, and not DFT, 2 runs (76 to 93 atoms): 1 to 2 s each on one shared H100.", "rev-vdW-DF2 relaxation of a slab in our DFT code, 6 runs (76 to 93 atoms): 61 to 273 s each on 16 vCPUs (AMD EPYC, Intel Xeon).", "rev-vdW-DF2 single point on a slab in our DFT code, with a search for lower electronic states, 7 runs (76 to 93 atoms): 32 to 475 s each on 16 vCPUs (AMD EPYC, Intel Xeon).", "a search for a fragment's poses with the learned potential PET-MAD (81 atoms): 1,030 s on 16 vCPUs (AMD EPYC).", "a search for a fragment's poses among spectators with the learned potential PET-MAD (93 atoms): 1,287 s on 16 vCPUs (AMD EPYC).", "r²SCAN+rVV10 single point on a slab in our DFT code, with a search for lower electronic states, 4 runs (76 to 93 atoms): 130 to 192 s each on 16 vCPUs (AMD EPYC, Intel Xeon).", "optB88-vdW single point on a slab in our DFT code, with a search for lower electronic states, 4 runs (76 to 93 atoms): 35 to 195 s each on 16 vCPUs (AMD EPYC, Intel Xeon).", "RPBE single point on a slab in our DFT code, with a search for lower electronic states, 4 runs (76 to 93 atoms): 24 to 48 s each on 16 vCPUs (AMD EPYC, Intel Xeon).", "rev-vdW-DF2 force constants of an adsorbate by finite differences in our DFT code, 3 runs (93 atoms): 391 to 1,045 s each on 16 vCPUs (AMD EPYC, Intel Xeon).", "rev-vdW-DF2 relaxation with a molecule's height held in our DFT code, with the learned potential PET-MAD choosing the steps, 2 runs (93 atoms): 230 to 248 s each on 16 vCPUs (Intel Xeon)."]}